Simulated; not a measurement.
{"formula": "U4Tc7Ge6", "space_group": "Im-3m", "property": "phonon-limited electrical resistivity", "method": {"name": "An attempt at harmonic phonons and their coupling to each spin's electrons by linear response in PBEsol, without spin–orbit coupling", "program": "dft", "known_error": "It leaves out magnons and disorder of the spins, and in our tests it gave 0.24 to 0.79 times the measured resistivities of seven magnets that are ordered at 300 K, and Fe's current a polarisation of 21%, against 77% measured in a film (arXiv:2412.20531), but no crystal in those tests has f electrons among its bands."}, "notes": ["It's in PBEsol since we don't run r²SCAN's linear response on magnets.", "The remaining notes are on the crystal's structure and ground state.", "A partly filled 5f shell has several states in r²SCAN, and a calculation can end in one that is up to 0.1 eV per atom above the lowest, with another gap and another ranking of the magnetic orders. In our tests, r²SCAN's volumes for metals with moments on uranium ran from 4% too small to 7% too large.", "DFT can miss strong correlation in the 5f bands of uranium, so the real states at the Fermi level may be quite different.", "r²SCAN can give a metal moments that are too large, or that the real one lacks, and can choose the wrong order."], "caution": "The crystal's structure or ground state is in some doubt; see the notes after the results.", "values": {"resistivity_300K_microohm_cm": null}, "structure": {"cell": {"a": 8.32}, "sites": [["U", "8c", 0.25, 0.25, 0.25], ["Tc", "2a", 0, 0, 0], ["Tc", "12d", 0.25, 0, 0.5], ["Ge", "12e", 0.3097, 0, 0]], "relaxed_in": "r²SCAN", "starting_structure": "a calculated one from the Materials Project"}, "ground_state": {"method": "r²SCAN", "program": "dft", "energy_above_hull_meV_per_atom": 0, "magnetic_order": "ferromagnetic"}, "notes_on_the_results": {"notes": ["No value is given. PBEsol loses its moments, so the response would be of another state than the ground state's. Either state may be the real one. PBEsol treats the f electrons of U as ordinary band electrons, which is wrong where they are nearly localised.", "The remaining notes are on the crystal's structure and ground state.", "The ground state's moments on uranium are the spins alone, without the orbital moments that spin–orbit coupling brings. The real moments on uranium, and their order, may be quite different, and in many such metals they vanish.", "Spin–orbit coupling takes the ground state's density of states at the Fermi level from 0.50 to 0.66 per eV per atom. So large a change may come from a sharp peak, and is then unreliable.", "Spin–orbit coupling takes the ground state's largest spin moment from 1.17 to 0.79 μB."]}, "run_times": {"this_property": ["PBEsol single point, 3 runs (17 atoms): from 12 s (32 k-points, spin-polarised) to 32 s (7×7×7 k-mesh, spin-polarised) on 4 vCPUs (AMD EPYC), summing to 60 s.", "PBEsol relaxation (17 atoms, 5×5×5 k-mesh, spin-polarised, 6 steps): 60 s on 16 vCPUs (AMD EPYC).", "Together these used 20 vCPU-minutes."]}}